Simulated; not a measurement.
{"formula": "CsSr2OsO5", "space_group": "Immm", "property": "magnetic ground state among collinear orders", "method": {"name": "r²SCAN", "program": "dft", "known_error": "On insulators without a U in our tests, it told rightly whether a magnet has a net moment or is an antiferromagnet in 124 of 135, missed measured ordered moments by 0.4 μB on average, and gave an order to 9 of 22 that really have none. Its competing phases and elements may have used any of our builds. Put on one zero, their energies agreed within 0.13 meV per atom in nine of ten, but about one magnetic run in fifty ended in another state."}, "notes": ["The moments are spins alone, and a site's is that within a sphere whose radius is about 0.4 of its atom's shortest bond. That holds only a third to three quarters of a 4d or 5d ion's spin.", "A label such as O2 counts that element's sites, in the structure's order.", "The values with spin–orbit coupling rest on a further run, with no atom moved and the spins started along c. All the others leave it out.", "With spin–orbit coupling a gap in r²SCAN is usually too narrow, so it needn't be nearer the real one than the gap without.", "The magnetic orders were compared without spin–orbit coupling, which is strong on Os, and can change which is lowest."], "caution": "Some of these results are doubtful; see the notes after them.", "values": {"magnetic_order": "antiferromagnetic", "kind_of_order_is_decided_in_this_method": true, "net_moment_μB_per_formula_unit": 0.0, "site_moments_μB": {"Os": [1.24, -1.24], "O2": [0.13, -0.13]}, "with_spin_orbit": {"sizes_of_spin_moments_μB": {"Os": 1.2}}, "without_it_on_the_same_k_points": {"sizes_of_spin_moments_μB": {"Os": 1.24}}, "list_of_orders": [{"order": "the ground state's order (spins opposed in all of the Os–Os pairs at 4.00 Å, all at 6.40 Å and half at 6.78 Å)", "energy_meV_per_magnetic_atom": -140}, {"order": "spins opposed in all of the Os–Os pairs at 4.00 Å, half at 6.40 Å and half at 6.78 Å", "energy_meV_per_magnetic_atom": -140}, {"order": "spins opposed in all of the Os–Os pairs at 4.00 Å, none at 6.40 Å and half at 6.78 Å", "energy_meV_per_magnetic_atom": -139}, {"order": "spins opposed in none of the Os–Os pairs at 4.00 Å, all at 6.40 Å and half at 6.78 Å", "energy_meV_per_magnetic_atom": -3.9}, {"order": "parallel spins", "energy_meV_per_magnetic_atom": 0}]}, "structure": {"cell": {"a": 3.939, "b": 6.403, "c": 11.328}, "sites": [["Cs", "2a", 0, 0, 0], ["Sr", "4j", 0.5, 0, 0.276], ["Os", "2c", 0.5, 0.5, 0], ["O", "2d", 0.5, 0, 0.5], ["O", "8l", 0, 0.2068, 0.3691]], "relaxed_in": "r²SCAN", "starting_structure": "a calculated one from the Alexandria database"}, "ground_state": {"method": "r²SCAN", "program": "dft", "energy_above_hull_meV_per_atom": 0}, "notes_on_the_results": {"notes": ["By their coarse meshes of k-points, the list's energies can be several meV off.", "Spins are opposed in all of the Os–Os pairs at 3.94 Å. The spins form alternating (110) layers, 3.4 Å apart. The pairs that O bridges at over 140° are Os–O–Os at 3.94 Å (180°), all opposed.", "This is the lowest state found from seven collinear starts. The list's distances and energies, per Os, are from rougher runs with fewer k-points, on the structure relaxed from parallel spins. With the two compared states relaxed and with the full k-points, this state lies 161 meV per Os below parallel spins. The list leaves out further states, from −3.7 up.", "Without a U, the gap in r²SCAN of a compound with moments on an open d shell can be several times too narrow."]}}